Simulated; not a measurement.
{"formula": "Tb2Mg3Ni2", "space_group": "Cmmm", "property": "relaxed structure and formation energy", "method": {"name": "r²SCAN", "program": "our DFT code", "known_error": "On compounds of trivalent lanthanides with 4f in the core in our tests, it missed measured volumes by 1.5% and five formation enthalpies by 0.1 eV per atom on average. Its competing phases and elements may have used one too. Put on one zero, their energies agreed within 0.13 meV per atom in nine of ten, but about one magnetic run in fifty ended in another state."}, "notes": ["A learned potential took the relaxation's first steps, and DFT finished it. No distortion of lower symmetry was looked for, except any that an order of spins or orbitals brings, so the crystal may be unstable against one.", "The hull is built from a list of measured and predicted phases of these elements, in the same method. Most of those were relaxed by a learned potential and then loosely by DFT, which in a few left the potential's cell as it was.", "The states at the Fermi level are averaged over about 0.1 eV.", "A label such as Mg1 counts that element's sites, in the structure's order.", "Our list of phases has no other structure of this formula, so none was compared.", "Tb is calculated as trivalent, with its 4f electrons held in the core, so their moment and levels are left out. Its PAW file is pslibrary's, regenerated with an added f projector that was set by agreement with VASP.", "Holding 4f in the core leaves false steps in formation energy from one lanthanide to the next. The energy above the hull mostly cancels these steps. A frozen 4f shell overstates the lanthanides' contraction. In our r²SCAN tests against measured cells, insulators' volumes were typically 2% too large with Pr or Nd and 1 to 2% too small with Dy to Tm, against 0.5% too large with Y, La or Lu."], "structure": {"cell": {"a": 3.93, "b": 21.262, "c": 3.592}, "sites": [["Tb", "4i", 0, 0.1774, 0], ["Mg", "2a", 0, 0, 0], ["Mg", "4j", 0, 0.4198, 0.5], ["Ni", "4j", 0, 0.2862, 0.5]], "relaxed_in": "r²SCAN", "before_relaxation": {"source": "a measured one from the Crystallography Open Database", "space_group": "Cmmm", "cell": {"a": 3.979, "b": 21.203, "c": 3.658}, "sites": [["Tb", "4i", 0, 0.1764, 0], ["Mg", "2a", 0, 0, 0], ["Mg", "4j", 0, 0.4198, 0.5], ["Ni", "4j", 0, 0.287, 0.5]]}}, "values": {"formation_energy_eV_per_atom": -0.268, "energy_above_hull_meV_per_atom": 0, "band_gap_eV": 0.0, "states_at_fermi_level_per_eV_per_atom": 0.63, "unenhanced_sommerfeld_coefficient_mJ_per_K2_per_mol_of_atoms": 1.48, "density_g_per_cm3": 5.62, "volume_Å3_per_atom": 21.44, "magnetic_order_without_4f_moments": "none", "dimensions_of_bonding": 3, "is_polar": false, "nearest_neighbours_Å": {"Ni–Ni": 2.5, "Tb–Ni": 2.77, "Mg–Ni": 2.84, "Mg–Mg": 3.16}, "neighbours": {"Tb": "6 Ni (4 at 2.77 and 2 at 2.93 Å), 5 Mg (4 at 3.37 and 1 at 3.77 Å) and 4 Tb (2 at 3.59 and 2 at 3.66 Å)", "Mg1": "10 Mg (8 at 3.16 and 2 at 3.59 Å) and 2 Tb at 3.77 Å", "Mg2": "1 Ni at 2.84 Å, 7 Mg (4 at 3.16, 1 at 3.41 and 2 at 3.59 Å) and 4 Tb at 3.37 Å", "Ni": "2 Ni at 2.50 Å (104° apart), 6 Tb (4 at 2.77 and 2 at 2.93 Å) and 1 Mg at 2.84 Å"}, "lowest_mixture_of_other_formulas": [{"formula": "TbMgNi", "space_group": "Cmcm", "share_of_atoms": 0.857, "formation_energy_eV_per_atom": -0.31, "structure_is_from": "the Materials Project"}, {"formula": "Mg", "share_of_atoms": 0.143}], "energy_above_that_mixture_meV_per_atom": -3}, "measured": ["Measured at 295 K: a = 3.979 Å, b = 21.203 Å and c = 3.658 Å (Solokha et al., Acta Crystallographica C, 2007; COD 2015819). The relaxed volume is 2.7% smaller. In the measured cell, the relaxed fractional coordinates put every atom within 0.03 Å of its measured place.", "Measured: volume 22.04 Å³/atom (295 K, diffraction)."], "notes_on_the_results": {"notes": ["The formation energy is relative to hcp Tb (taken without spin, though weak 5d moments would lower it by about 20 meV per atom), hcp Mg and ferromagnetic fcc Ni.", "The relaxed crystal is itself among the listed phases, one from the Materials Project, and the Materials Project or the COD lists a sample in its space group.", "No lower state came from starting with parallel or opposed spins."]}, "run_times": {"relaxation_and_ground_state": ["Our DFT code, r²SCAN single point, 10 runs: from 8 s (7 atoms, 200 k-points, light settings) to 33 s (14 atoms, 100 k-points, spin-polarised, light settings) on 4 vCPUs (AMD EPYC), summing to 2.7 min.", "Our DFT code, r²SCAN single point, 3 runs (14 atoms, spin-polarised, light settings): from 9 s to 13 s (both of those: 135 k-points) on 16 vCPUs (AMD EPYC), summing to 34 s.", "Our DFT code, r²SCAN relaxation (7 atoms, 240 k-points, 5 steps): 19 s on 4 vCPUs (AMD EPYC).", "Our DFT code, r²SCAN relaxation (7 atoms, 640 k-points, 8 steps): 22 s on 16 vCPUs (AMD EPYC).", "Our DFT code, r²SCAN single point with band energies (7 atoms, 280 k-points, bands at 280 k-points): 11 s on 16 vCPUs (AMD EPYC).", "Together these used 30 vCPU-minutes."]}}